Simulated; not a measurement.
{"formula": "Fr2TlGaCl6", "space_group": "Fm-3m", "property": "refractive index and optical absorption", "method": {"name": "r²SCAN+rVV10 by independent particles, moved to HSE06's gap, without excitons, local fields, phonons or spin–orbit coupling", "program": "dft", "known_error": "In our tests on 54 crystals with direct gaps over 1.2 eV, it missed the refractive index measured below the gap by 3% on average, while Abbe numbers were about a quarter too high, and absorption near the edge was often only half the measured."}, "notes": ["The onsets share the error of HSE06's gap. In our tests on 31 oxides and halides of Zn, Cd, Ga, In, Ge, Sn or Sb, HSE06's gap was nearly always narrower than the measured one, by 0.55 eV on average.", "In our tests on five halides of Tl or Pb, HSE06's gap with the coupling was 0.4 to 1.0 eV narrower than the measured one.", "Coordinates of k are in the reciprocal axes of the conventional cell.", "The remaining notes are on the crystal's structure and ground state.", "Nearly all the compounds of Fr from which the hull is built are copies of like elements' compounds, so a missing competing phase is likelier than usual.", "Without spin–orbit coupling, the gap in r²SCAN+rVV10 of a halide of Tl or Pb is typically about 10% too narrow."], "caution": "Some of these results are doubtful; see the notes after them.", "values": {"refractive_index_at_long_wavelengths": 1.87, "electronic_permittivity": 3.5, "refractive_index_at_589_nm": 1.93, "abbe_number": 20, "onset_of_direct_absorption_at_1_per_μm_eV": 4.02, "onset_above_band_gap_eV": 0.73, "onset_of_direct_absorption_at_10_per_μm_eV": 4.02, "direct_absorption_at_589_nm_per_μm": 0, "efficiency_of_an_ideal_solar_cell_0.5_μm_thick_by_direct_absorption_percent": 0.0}, "structure": {"cell": {"a": 10.752}, "sites": [["Fr", "8c", 0.25, 0.25, 0.25], ["Tl", "4a", 0, 0, 0], ["Ga", "4b", 0.5, 0.5, 0.5], ["Cl", "24e", 0.2792, 0, 0]], "relaxed_in": "r²SCAN+rVV10", "starting_structure": "a guess, made by putting other elements into another crystal's structure, with its cell estimated from like compounds, by learned potentials and a fit to DFT's volumes"}, "ground_state": {"method": "r²SCAN+rVV10", "program": "dft", "energy_above_hull_meV_per_atom": 21, "magnetic_order": "none"}, "notes_on_the_results": {"notes": ["Every transition is moved up by 0.57 eV, which makes the least direct gap 4.02 eV, as in HSE06. The band gap in HSE06 is 3.29 eV, and without phonons nothing is absorbed between the two.", "The transition across r²SCAN+rVV10's least direct gap, at a point near k = (0.71, 0.54, 0.25), is allowed: its Kane energy 2|p|²/m is 2.44 eV, as a mean over polarisations.", "Up to 11 eV, the mean ε₂, smoothed by 0.1 eV, has 5 peaks, of which the lowest in energy and the most prominent are 3.4 at 4.1 eV, 3.2 at 6.2 eV, 3.8 at 7.6 eV and 5.3 at 9.8 eV.", "Spin–orbit coupling, which is left out, narrows the least direct gap by 0.10 eV, and may move the onsets by as much."]}, "run_times": {"this_property": ["HSE06 single point with band energies (10 atoms, 3×3×3 k-mesh, bands at 4 k-points): 21 s on 16 vCPUs (Intel Xeon).", "r²SCAN+rVV10 single point with independent-particle optics, 2 runs (10 atoms, 4×4×4 k-mesh): 17 s (1 k-point for the optics, 23 empty bands) and 2.6 min (55 empty bands, k·p interpolation between the k-points) on 4 vCPUs.", "Together these used 17 vCPU-minutes."]}}